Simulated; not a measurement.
{"formula": "Sc2MgPd4In", "space_group": "P4/mmm", "property": "Bader charges", "method": {"name": "r²SCAN, with Bader's analysis of the density", "program": "our DFT code", "known_error": "In our tests on over 100 crystals, our DFT code's and VASP's mean charges of an element differed by 0.01 e in the median, and by about 0.3 e at most, in perchlorates, where our DFT code's match a calculation with all the electrons."}, "notes": ["A Bader charge is not an oxidation state: in a salt it's usually smaller, and in an alloy it also counts how the atoms share the space.", "Our own script averages the atoms' charges, and gives any maximum of the density on a bond between two like atoms of a non-metal or metalloid to those atoms.", "Electrons between the atoms, as in an electride, count as an atom's unless the density has a maximum there."], "values": {"mean_charges_e": {"Sc": 1.64, "Mg": 1.57, "Pd": -1.29, "In": 0.32}, "mean_basin_volumes_Å3": {"Sc": 10.5, "Mg": 5.7, "Pd": 23.2, "In": 17.7}}, "structure": {"cell": {"a": 4.601, "c": 6.478}, "sites": [["Sc", "1a", 0, 0, 0], ["Sc", "1d", 0.5, 0.5, 0.5], ["Mg", "1b", 0, 0, 0.5], ["Pd", "4i", 0, 0.5, 0.2549], ["In", "1c", 0.5, 0.5, 0]], "relaxed_in": "r²SCAN", "starting_structure": "a calculated one from the Open Quantum Materials Database"}, "ground_state": {"method": "r²SCAN", "program": "our DFT code", "energy_above_hull_meV_per_atom": 4, "magnetic_order": "none"}, "run_times": {"this_property": ["Our DFT code, r²SCAN single point with Bader charges (8 atoms, 640 k-points): 22 s on 4 vCPUs (AMD EPYC)."]}}